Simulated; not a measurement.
{"formula": "Y2Cu3Zn4", "space_group": "Fmmm", "property": "orbital make-up of the electronic states", "method": {"name": "r²SCAN, with Löwdin's projections of the states", "program": "our DFT code", "known_error": "In our tests on 61 crystals, our DFT code and VASP agreed within 0.05 eV on a centre and 1 point on a share nine times in ten, but another choice of orbitals often changes a share by 10 to 60% of itself, and typically moves a centre by 0.1 eV, or by 0.3 for an early metal's d and 0.7 for a metal's p."}, "notes": ["Our DFT code projects the states on free atoms' orbitals, made orthogonal by Löwdin's method, and our own script averages over energy, so counts and shares are approximate.", "A shell's centre is the mean energy of the middle 80% of its filled states, over all its element's atoms, and its marks are the means around their 10% and 90% points. Its count includes its share of the bonds, so a formally empty shell has one too.", "In our tests against measurement (in arXiv:1505.05245 and arXiv:2007.11150), r²SCAN put the d states of Zn and Cd 1.6 to 3.2 eV too high.", "Energies are from the Fermi level, and states are counted down to −12 eV, or −17 for Y 4d and Zn 3d. A shell may have gaps between its marks, so its centre is a mean and needn't be a level. Weight in a distant band can pull a mark far out, and the centre too.", "Densities of states are of both spins, and are converged to about 5%, except beside narrow peaks and in dips. Those at the Fermi level are averaged over about 0.1 eV, so beside a steep edge they take in its tail.", "The d shell of Y is wide enough to take in part of the neighbours' states, so its weight in the filled states and at the Fermi level can be too high."], "caution": "Some of these results are doubtful; see the notes after them.", "structure": {"cell": {"a": 5.063, "b": 8.958, "c": 13.138}, "sites": [["Y", "8i", 0, 0, 0.3684], ["Cu", "4a", 0, 0, 0], ["Cu", "8e", 0.25, 0.25, 0], ["Zn", "16m", 0, 0.1674, 0.1617]], "relaxed_in": "r²SCAN", "starting_structure": "a calculated one from the Alexandria database"}, "values": {"filled_shells": {"Y 4d": {"electrons_per_atom": 2.7, "centre_eV": -2.35, "lower_mark_eV": -6.1, "upper_mark_eV": -0.3}, "Cu 3d": {"electrons_per_atom": 9.8, "centre_eV": -3.26, "lower_mark_eV": -4.2, "upper_mark_eV": -2.4}, "Zn 3d": {"electrons_per_atom": 10.0, "centre_eV": -7.64, "lower_mark_eV": -7.9, "upper_mark_eV": -7.3}}, "states_at_the_fermi_level_per_eV_per_atom": 0.35, "mean_states_per_eV_per_atom_in_ranges_from_the_fermi_level": {"−1.5 to 0 eV": 0.44, "−0.3 to 0 eV": 0.38, "0 to 0.3 eV": 0.37, "0 to 1.5 eV": 0.6}, "shares_at_the_fermi_level_percent": {"Y 4d": 46, "Cu 3d": 10, "Zn 3d": 1, "the rest": 44}, "states_at_the_fermi_level_per_eV_per_atom_of_its_element": {"Y 4d": 0.72, "Cu 3d": 0.1, "Zn 3d": 0.007}}, "ground_state": {"method": "r²SCAN", "program": "our DFT code", "energy_above_hull_meV_per_atom": 80, "magnetic_order": "none"}, "notes_on_the_results": {"notes": ["Within 1.5 eV of the Fermi level the density of states, per eV and atom and averaged over about 0.1 eV, is highest (0.94) at +1.40 eV. Within 1.5 eV of the Fermi level it is lowest (0.30) at −1.20 eV.", "The rest of the states lies in shells that aren't named, such as most elements' outer s, or in no orbital, as between the atoms. At the Fermi level it is so large that the named shells are a poor description. Most metals' empty p shells aren't projected on, so their neighbours' counts and shares take in part of that weight."]}, "run_times": {"this_property": ["Our DFT code, r²SCAN single point with density of states (9 atoms, 9×9×9 k-mesh, 16×16×16 k-mesh for the density of states): 33 s on 16 vCPUs (AMD EPYC)."]}}